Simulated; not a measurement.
{"guest": "Mo", "face": "Ir(100)", "about": "Mo in place of Ir, from the face inwards. That bears on whether it gathers at the face of a growing film of Ir, or is buried in it. The real clean face rebuilds into a denser layer, for which this cell has no room.", "method": "Plane-wave PAW DFT in VASP 6.6.1, with its usual datasets at 450 eV. rev-vdW-DF2 made the structures, from the proposals of the learned potential PET-MAD. RPBE, BEEF-vdW and r²SCAN+rVV10 are single points on those, with all lengths scaled to each one's own lattice. The face is an ideal one, in a small cell with no other defect, and energies are electronic unless they say otherwise. The slab is Ir48, 9.6 Å thick with its lowest 16 atoms held, in a cell of 0.60 nm² by 23.2 Å. Its k-mesh is 3×3 for structures and 5×5 for energies, which are extrapolated from a Gaussian smearing of 0.2 eV, and have a dipole correction. The slab's runs have no spin, and each state was tested for a magnet from one start in rev-vdW-DF2. Against rev-vdW-DF2's, lengths are +0.7% in RPBE, +0.6% in BEEF-vdW, -0.4% in r²SCAN+rVV10. The guest is counted from solid Mo, and the atom that it replaces from solid Ir.", "search": "One Ir atom was replaced in each of 3 of its planes. At each site, PET-MAD relaxed 32 starts up to 1.5 Å off the site, and DFT the lowest one or two that stayed within 2.4 Å of it and left the other atoms on theirs. Any structure in which whole planes of the film had slid was set aside, even if lower, since these values are for the unfaulted film. The guest may be lower between the atoms, on top of the face, or where a neighbour has filled the site, none of which is sought here, and nor is any barrier.", "known_errors": ["Our check against measurements, mostly quoted ones, had only lone atoms in pure metals, with no halogen and only two on a lattice site. It added the interstitials' zero-point energies. For the deepest H's energy against the enthalpy of solution in the bulk, in 14 cases (H), rev-vdW-DF2 was off by a mean 0.11 eV (24% of their mean size), and by 21% in the changes between them, which met our mark. The first figure is 42% in RPBE, 52% in BEEF-vdW and 23% in r²SCAN+rVV10. For the face's state against the deepest, beside the enthalpy of segregation, in 15 cases (C, S, Si and H), rev-vdW-DF2 was off by a mean 0.29 eV (23% of their mean size), and by 56% in the changes between them, which missed our mark. The first figure is 25% in RPBE, 25% in BEEF-vdW and 30% in r²SCAN+rVV10. Those on a lattice site were off by 0.70 eV (50%) and 0.75 eV (79%), against measurements that we had marked beforehand as weak.", "In random samples, the differences between a case's states and tops moved by a mean 0.01 eV (1% of their mean size) and at most 0.10 eV, in 174 cases, with two more k-points each way in rev-vdW-DF2. Lone atoms' formation energies then moved by a mean 0.01 eV (1% of their mean size) and at most 0.14 eV, in 171 cases. The Bader charges' grid wasn't tested.", "Our DFT code, a second code with its own datasets, differed on the energies between states and tops by a mean 0.02 eV (1% of their mean size) and at most 0.14 eV, in 122 cases, and in r²SCAN+rVV10 by a mean 0.02 eV (1% of their mean size) and at most 0.15 eV, in 122 cases. It didn't repeat the formation energies.", "On lattice sites, a larger slab moved those differences in rev-vdW-DF2 by a mean 0.11 eV (13% of their mean size) and at most 0.53 eV, in 18 cases, and the formation energies by a mean 0.09 eV (5% of their mean size) and at most 0.59 eV, in 20 cases.", "Between the atoms, a larger slab moved those differences in rev-vdW-DF2 by a mean 0.08 eV (4% of their mean size) and at most 0.37 eV, in 9 cases, and the formation energies by a mean 0.05 eV (4% of their mean size) and at most 0.20 eV, in 9 cases.", "With three times the starts, on the same potential, 1 of 119 states and 1 of 15 tops were new or over 0.05 eV lower."], "sites": [{"site_under_the_outermost_atoms_Å": 0.0, "the_guest_lies": "in the site", "formation_energy_eV": {"rev-vdW-DF2": -0.52, "RPBE": -0.45, "BEEF-vdW": -0.42, "r²SCAN+rVV10": -0.55, "range": "0.13 eV, 27% of their mean size", "signs": "agree"}, "energy_over_that_at_3.8_Å_eV": {"rev-vdW-DF2": 0.45, "RPBE": 0.49, "BEEF-vdW": 0.51, "r²SCAN+rVV10": 0.45, "range": "0.06 eV, 13% of their mean size", "signs": "agree"}, "in_rev-vdW-DF2": {"move_off_the_site_Å": 0.04, "height_over_the_clean_face's_outermost_atoms_Å": 0.04, "nearest_neighbours_Å": {"Ir": [2.64, 2.64, 2.64, 2.64, 2.74, 2.74, 2.74, 2.74]}, "bader_charge_e": 0.94, "largest_move_of_a_film_atom_Å": 0.05, "it_and_its_neighbours_Å": "Mo 0.00 0.00 0.04; Ir 0.00 -1.91 -1.79; Ir 0.00 1.91 -1.78; Ir -1.91 0.00 -1.78; Ir 1.91 0.00 -1.79; Ir -1.94 1.94 0.01; Ir -1.94 -1.94 0.01; Ir 1.94 -1.94 0.01; Ir 1.94 1.94 0.01"}}, {"site_under_the_outermost_atoms_Å": 1.8, "the_guest_lies": "in the site", "formation_energy_eV": {"rev-vdW-DF2": -1.41, "RPBE": -1.38, "BEEF-vdW": -1.36, "r²SCAN+rVV10": -1.47, "range": "0.11 eV, 8% of their mean size", "signs": "agree"}, "energy_over_that_at_3.8_Å_eV": {"rev-vdW-DF2": -0.43, "RPBE": -0.44, "BEEF-vdW": -0.43, "r²SCAN+rVV10": -0.48, "range": "0.05 eV, 11% of their mean size", "signs": "agree"}, "in_rev-vdW-DF2": {"move_off_the_site_Å": 0.07, "height_over_the_clean_face's_outermost_atoms_Å": -1.75, "nearest_neighbours_Å": {"Ir": [2.61, 2.61, 2.61, 2.61, 2.72, 2.72, 2.72, 2.72, 2.77, 2.78, 2.78, 2.78]}, "bader_charge_e": 1.13, "largest_move_of_a_film_atom_Å": 0.02, "it_and_its_neighbours_Å": "Mo 0.00 0.00 -1.75; Ir 1.93 0.00 0.01; Ir 0.00 -1.93 0.01; Ir -1.93 0.00 0.01; Ir 0.00 1.93 0.01; Ir 1.93 -1.93 -1.83; Ir 1.93 1.93 -1.83; Ir -1.93 1.93 -1.83; Ir -1.93 -1.93 -1.83; Ir 0.00 1.92 -3.76; Ir -1.92 0.00 -3.76; Ir 1.92 0.00 -3.76; Ir 0.00 -1.92 -3.76"}}, {"site_under_the_outermost_atoms_Å": 3.8, "the_guest_lies": "in the site", "formation_energy_eV": {"rev-vdW-DF2": -0.98, "RPBE": -0.95, "BEEF-vdW": -0.93, "r²SCAN+rVV10": -0.99, "range": "0.06 eV, 6% of their mean size", "signs": "agree"}, "in_rev-vdW-DF2": {"move_off_the_site_Å": 0.01, "height_over_the_clean_face's_outermost_atoms_Å": -3.78, "nearest_neighbours_Å": {"Ir": [2.7, 2.7, 2.7, 2.7, 2.73, 2.73, 2.73, 2.73, 2.74, 2.74, 2.74, 2.74]}, "bader_charge_e": 1.05, "largest_move_of_a_film_atom_Å": 0.04, "it_and_its_neighbours_Å": "Mo 0.00 0.00 -3.78; Ir 0.00 1.92 -5.68; Ir -1.92 0.00 -5.68; Ir 0.00 -1.92 -5.68; Ir 1.92 0.00 -5.68; Ir -1.93 -1.93 -3.76; Ir 1.93 -1.93 -3.76; Ir 1.93 1.93 -3.76; Ir -1.93 1.93 -3.76; Ir 0.00 -1.91 -1.82; Ir -1.91 0.00 -1.82; Ir 1.91 0.00 -1.82; Ir 0.00 1.91 -1.82"}}], "run_times": ["rev-vdW-DF2 single points on a crystal at several volumes in VASP, 2 runs (1 atoms): 353 to 359 s each on 16 vCPUs (AMD EPYC).", "RPBE single points on a crystal at several volumes in VASP, 2 runs (1 atoms): 25 to 35 s each on 16 vCPUs (AMD EPYC).", "BEEF-vdW single points on a crystal at several volumes in VASP, 2 runs (1 atoms): 226 to 420 s each on 16 vCPUs (AMD EPYC, Intel Xeon).", "r²SCAN+rVV10 single points on a crystal at several volumes in VASP, 2 runs (1 atoms): 80 to 94 s each on 16 vCPUs (AMD EPYC).", "a search with the learned potential PET-MAD, 4 runs (48 atoms): 30 to 47 s each on 16 vCPUs (AMD EPYC, Intel Xeon).", "rev-vdW-DF2 relaxation of a slab in VASP, with the learned potential PET-MAD choosing the steps, 5 runs (48 atoms): 438 to 837 s each on 16 vCPUs (AMD EPYC, Intel Xeon).", "rev-vdW-DF2 single point on a slab in VASP, with Bader's charges by critic2, 4 runs (48 atoms): 364 to 485 s each on 16 vCPUs (AMD EPYC, Intel Xeon).", "RPBE, BEEF-vdW and r²SCAN+rVV10 single points on a slab in VASP, 4 runs (48 atoms): 2,101 to 3,982 s each on 16 vCPUs (AMD EPYC, Intel Xeon).", "rev-vdW-DF2 test for spin in VASP, 4 runs (48 atoms): 1,022 to 4,146 s each on 16 vCPUs (AMD EPYC)."]}